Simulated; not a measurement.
{"formula": "SrWO4", "space_group": "I4_1/a", "property": "each d shell's own U and V, and the gap and moments with them", "method": {"name": "linear response for U and V in r²SCAN, starting from the crystal as relaxed in r²SCAN", "program": "dft", "settings": {"element": "W"}, "run_in": "r²SCAN+U+V", "as_run": ["The DFT code calculated U and V by linear response in r²SCAN, without spin and with no atom moved, and repeated that until they were self-consistent."], "by_quantity": ["band gap: r²SCAN with its own U and V"], "in_general": "U, the repulsion within a d shell, and V, that with the ligands' p shells, come from their occupations' response to shifted levels, self-consistently in r²SCAN, on the ground state's structure and magnetic order. A U belongs to its functional and orbitals, here the 2+ ions'. Gaps missed measured ones by 0.4 eV on average in chlorides, bromides and chalcogenides, and 1 in oxides. MnF₂'s is over 3 eV too narrow. The DFT code calculates the states, their responses and each U and V. Our own scripts take means, gaps and orbitals' shares from its outputs, and the middle of any V that it gives only as a range.", "caveats": ["U and V are calculated, but the orbitals on which they act were chosen here partly for giving gaps nearer to some measured ones, perhaps including this crystal's."]}, "notes": ["The DFT code calculated U and V by linear response in r²SCAN, without spin and with no atom moved, and repeated that until they were self-consistent."], "values": {"mean_U_by_linear_response_in_r²SCAN_in_eV": 2.55, "mean_V_to_the_ligands_by_linear_response_in_r²SCAN_in_eV": 1.04, "band_gap_by_r²SCAN+U+V_in_eV": 5.58, "band_gap_by_r²SCAN+U_with_its_own_U_and_no_V_in_eV": 5.09, "largest_moment_of_an_atom_by_r²SCAN+U+V_in_μB": 0}, "structure": {"origin_choice": 2, "cell": {"a": 5.431, "c": 11.93}, "sites": [["Sr", "4a", 0, 0.25, 0.125], ["W", "4b", 0, 0.25, 0.625], ["O", "16f", 0.1411, 0.015, 0.7076]], "relaxed_in": "r²SCAN", "starting_structure": "a calculated one from the Materials Project"}, "notes_on_the_results": {"notes": ["U: W 2.55 eV. V: W–O 1.04 eV at 1.79 Å.", "Raising the d levels of one W atom drives electrons out of its shell at 0.385 per eV with the potential held, and at 0.168 once the other electrons have responded. U is roughly the difference of those two rates' reciprocals.", "Occupations of the natural d orbitals, out of 1: W, 3.63 electrons, 0.37 × 3, 0.35 × 2 of each spin.", "Band gap: U and V give 5.58 eV, the same U alone gives 5.09 eV, and plain r²SCAN gives 4.97 eV.", "Within 0.3 eV of the k-mesh's band edges, the valence band is 98% O p, and the conduction band 61% W d and 27% O p. Here d is counted on the 2+ ions' orbitals."]}, "run_times": {"this_calculation": ["r²SCAN+U+V self-consistent Hubbard parameters by DFPT with ground states and bands (12 atoms, 16 k-points, 16-point q-mesh): 6.3 min on 16 vCPUs (Intel Xeon)."]}}